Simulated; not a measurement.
{"formula": "In2SiS3", "space_group": "P-1", "property": "effective masses", "method": {"name": "r²SCAN+rVV10 without spin–orbit coupling or phonons, as the bare bands' conductivity masses, averaged over each edge's carriers at 300 K", "program": "The DFT code and BoltzTraP2 26.3.1", "known_error": "In our tests against HSE06 with spin–orbit coupling, r²SCAN's mean masses were 8% off for the electrons of 12 semiconductors and 13% off for the holes of nine, which were mostly too light."}, "notes": ["A carrier's mass is the harmonic mean over directions.", "The distance to the next band is the least at one k-point, among the states within 0.1 eV of the edge.", "Spin–orbit coupling on its heavy atoms can change the masses markedly.", "Coordinates of k are in the reciprocal axes of the conventional cell.", "The remaining notes are on the crystal's structure and ground state.", "The gap in r²SCAN+rVV10 is typically 20 to 30% too narrow, by our tests."], "caution": "The crystal's structure or ground state is in some doubt; see the notes after the results.", "values": {"electron_mass_mₑ": 0.52, "electron_masses_by_direction_mₑ": {"at 7° from [11−1]": 0.33, "at 16° from [1−10]": 0.5, "at 8° from [111]": 1.3}, "electron_mass_within_layers_mₑ": 0.51, "electron_density_of_states_mass_mₑ": 1.0, "effective_density_of_conduction_states_at_300_K_per_cm3": 2.6e+19, "conduction_bottom_at": "near k = (−0.17, 0.4, 0.2)", "distance_to_the_next_conduction_band_eV": 0.57, "hole_mass_mₑ": 0.74, "hole_masses_by_direction_mₑ": {"at 21° from [1−1−1]": 0.46, "at 12° from [11−1]": 0.68, "at 24° from [111]": 2.5}, "hole_mass_within_layers_mₑ": 0.85, "hole_density_of_states_mass_mₑ": 1.4, "effective_density_of_valence_states_at_300_K_per_cm3": 4.3e+19, "valence_top_at": "near k = (0.42, 0.38, −0.2)", "distance_to_the_next_valence_band_eV": 0.39}, "structure": {"cell": {"a": 6.272, "b": 6.607, "c": 8.201, "alpha": 113.68, "beta": 93.75, "gamma": 101.52}, "sites": [["In", "2i", -0.0137, 0.1159, 0.3459], ["In", "2i", 0.2857, 0.738, 0.097], ["Si", "2i", 0.4506, 0.5716, 0.6821], ["S", "2i", 0.1219, 0.517, 0.724], ["S", "2i", 0.3246, 0.2708, 0.0784], ["S", "2i", 0.4984, 0.7499, 0.5097]], "relaxed_in": "r²SCAN+rVV10", "starting_structure": "a calculated one from the Alexandria database"}, "ground_state": {"method": "r²SCAN+rVV10", "program": "dft", "energy_above_hull_meV_per_atom": 90, "magnetic_order": "none"}, "notes_on_the_results": {"notes": ["The remaining notes are on the crystal's structure and ground state.", "Another structure of this formula, one built by analogy with a form of Tl₂SiS₃, in space group P-1 too but with its atoms arranged differently, lies 6 meV per atom below the crystal."]}, "run_times": {"this_property": ["r²SCAN+rVV10 single point with band energies, 5 runs (12 atoms, 36 k-points): from 12 s (bands at 101 k-points) to 23 s (bands at 320 k-points) on 16 vCPUs (AMD EPYC), summing to 76 s.", "r²SCAN+rVV10 single point with band energies (12 atoms, 36 k-points, bands at 2 k-points): 9 s on 4 vCPUs (AMD EPYC).", "BoltzTraP2, band interpolation and Boltzmann transport (12 atoms, 4 bands, 591 irreducible k-points): 12 s on 4 vCPUs (AMD EPYC).", "Together these used 22 vCPU-minutes."]}}